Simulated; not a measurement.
{"formula": "C6H5N3O", "space_group": "P2_1/c", "property": "band gap", "method": {"name": "HSE06, without phonons or spin–orbit coupling, but for the values that name the coupling", "program": "dft", "known_error": "In our tests on crystals of molecules or rare-gas atoms, HSE06's gap was 2 to 4.6 eV narrower than our G₀W₀'s and 3.8 narrower than one measured band gap, though 0.3 above one edge of absorption."}, "notes": ["Coordinates of k are in the reciprocal axes of the conventional cell."], "values": {"band_gap_eV": 4.15, "gap_type": "direct", "valence_top_at": "zone-boundary point k = (0.5, 0, 0)", "conduction_bottom_at": "zone-boundary point k = (0.5, 0, 0)", "least_direct_gap_eV": 4.15, "band_gap_with_spin_orbit_eV": 4.15}, "structure": {"cell": {"a": 4.761, "b": 19.764, "c": 6.814, "beta": 117.01}, "sites": [["C", "4e", 0.0141, 0.1168, 0.0663], ["C", "4e", 0.1103, 0.6912, 0.2318], ["C", "4e", 0.1157, 0.1429, 0.2802], ["C", "4e", 0.1934, 0.0678, 0.0212], ["C", "4e", 0.3393, 0.692, 0.449], ["C", "4e", 0.4531, 0.5765, 0.0883], ["H", "4e", 0.11, 0.7203, 0.0978], ["H", "4e", 0.2337, 0.5578, 0.9568], ["H", "4e", 0.3975, 0.639, 0.7376], ["H", "4e", 0.3902, 0.5149, 0.3095], ["H", "4e", 0.4478, 0.2219, 0.9734], ["O", "4e", 0.135, 0.0414, 0.8405], ["N", "4e", 0.2643, 0.6474, 0.5703], ["N", "4e", 0.3864, 0.1219, 0.4571], ["N", "4e", 0.4616, 0.05, 0.2094]], "relaxed_in": "r²SCAN+rVV10", "starting_structure": "a measured one from the Crystallography Open Database"}, "ground_state": {"method": "r²SCAN+rVV10", "program": "dft", "energy_above_hull_meV_per_atom": 166, "band_gap_eV": 3.42, "magnetic_order": "none"}, "notes_on_the_results": {"notes": ["Spin–orbit coupling doesn't change the gap in r²SCAN on this structure, and so is taken not to change HSE06's."]}, "run_times": {"this_property": ["HSE06 single point with band energies (60 atoms, 12 k-points, bands at 6 k-points): 49 s on 16 vCPUs (Intel Xeon).", "r²SCAN single point, 2 runs (60 atoms): 11 s (70 k-points) and 15 s (20 k-points) on 16 vCPUs.", "r²SCAN single point with band energies, 3 runs (60 atoms, 20 k-points): from 11 s (bands at 30 k-points) to 36 s (bands at 60 k-points) on 16 vCPUs, summing to 69 s.", "r²SCAN+SOC single point with band energies (60 atoms, 20 k-points, with a search for the band edges over many further k-points): 23 s on 16 vCPUs (AMD EPYC).", "Together these used 45 vCPU-minutes.", "Of these, the runs added for a study of the band edges with spin–orbit coupling (methods run: r²SCAN, r²SCAN+SOC) used 31 vCPU-minutes.", "A calculation may also rest on runs that weren't added for it."]}}